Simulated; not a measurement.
{"material": "amorphous LaNbO₄ on Si", "family": "amorphous insulators on silicon, germanium and other cubic channels", "design": {"channel": "Si", "host": "Nb", "guest": "La", "share": 0.5, "nitrogen": 0}, "what": "one cell of amorphous LaNbO₄", "formula": "La16Nb16O64", "method": "Quenched from the melt with the learned potential PET-MAD, which also gave the vibrations, and relaxed with its cell in r²SCAN (our DFT code). The gap with vibrations is from one snapshot, so its difference from the gap at rest is noisy. A gap is at Γ. It passes over one filled level for every 20 anions, and up to as many empty ones that are spread over fewer than ten atoms. The number of empty levels that are passed over is 3 in r²SCAN, 3 in HSE06, and in dielectric-dependent PBE0 3 at rest and 1 in the snapshot. So those four gaps may not all end on the same level. With 1 empty level passed over in each, and the same filled ones, the gaps would be 3.84, 4.89, 5.63 and 5.40 eV. Our DFT code is version 0.2.0, and VASP is version 6.6.1, in our patched build r10. PET-MAD gives forces in two ways, as the gradient of its energy and by a quicker direct prediction, which needn't agree with it. This cell was quenched with the gradient, and the glasses in the method's own check against measurements with the direct forces. The optical permittivity is from r²SCAN in VASP.", "check_against_measurements": {"summary": "This method failed its check, against internal photoemission from one group on 12 channels and photoemission from seven groups on silicon. Between channels, a change in the insulator's conduction edge over the channel's valence edge was 0.68 eV off (root mean square), where 0.5 was allowed and predicting no change gives 0.70. A change of insulator was 0.69 eV off for electrons, against 0.64, and 0.87 for holes, against 0.92. Without silica, both were about twice as far off as predicting no change. Against internal photoemission, the conduction edges of insulators other than silica lay 0.5 eV too low on silicon, on average, and 0.5 eV too high on germanium. Barriers for holes were 0.7 eV too high on average, and Al₂O₃'s and HfO₂'s on silicon 0.9 to 2.3 eV too high. Nine of the alloy channels weren't compared, SiGe among them. The channel's gap, which the barrier for electrons subtracts, is unchecked, as are the density, the permittivity and the bonds.", "properties": {}}, "caveats": ["By our own rule, a cell is partly crystallised if its cations' strongest Bragg peak is over half a perfect crystal's. Glassy ones have 0.15 to 0.4 of it, and some lie between.", "The hybrid's gaps of these glasses can miss those of real films by about 2 eV either way. Silica's is 9.9 eV against a measured 8.9 (Afanas'ev and Stesmans, 2000)."], "quench_ps": 13.8, "partly_crystallised": false, "density_g_cm3": 5.185, "optical_permittivity_zz": 4.06, "gap_ev": {"r2scan": 4.058, "hse06": 5.12, "dielectric_dependent_pbe0": 5.853, "dielectric_dependent_pbe0_with_vibrations": 5.403}, "cations": {"La": {"anions_around": 7.438, "median_bond_angstrom": 2.504}, "Nb": {"anions_around": 5.312, "median_bond_angstrom": 1.935}}, "largest_force_left_ev_angstrom": 0.043, "structure_from_learned_potential": {"lattice_angstrom": [[11.634, 0.0, 0.0], [0.0, 11.634, 0.0], [0.0, 0.0, 11.634]], "sites_fractional": [["La", 0.6341, 0.9711, 0.2875], ["O", 0.2196, 0.0222, 0.8841], ["O", 0.7671, 0.6749, 0.1878], ["O", 0.5221, 0.6608, 0.2381], ["La", 0.3152, 0.9895, 0.0637], ["Nb", 0.9015, 0.8301, 0.2007], ["Nb", 0.4125, 0.7785, 0.2413], ["Nb", 0.326, 0.99, 0.4128], ["O", 0.4696, 0.0746, 0.9589], ["O", 0.003, 0.9421, 0.1495], ["O", 0.0861, 0.4851, 0.062], ["Nb", 0.1244, 0.1548, 0.8842], ["O", 0.3709, 0.5419, 0.5508], ["O", 0.4422, 0.8682, 0.3792], ["O", 0.7552, 0.2232, 0.5989], ["Nb", 0.5211, 0.4527, 0.0599], ["Nb", 0.4281, 0.4596, 0.6746], ["O", 0.3042, 0.682, 0.3369], ["La", 0.4171, 0.5039, 0.3581], ["O", 0.2505, 0.9683, 0.2726], ["O", 0.9844, 0.6945, 0.1557], ["O", 0.6788, 0.0222, 0.9341], ["O", 0.2157, 0.1268, 0.4293], ["O", 0.6496, 0.526, 0.0032], ["O", 0.1673, 0.1535, 0.693], ["La", 0.2096, 0.3295, 0.1011], ["O", 0.5927, 0.1532, 0.162], ["O", 0.3691, 0.0823, 0.5718], ["Nb", 0.8424, 0.0991, 0.5453], ["La", 0.3908, 0.668, 0.8706], ["La", 0.8694, 0.0462, 0.0084], ["O", 0.8226, 0.6113, 0.4152], ["O", 0.2322, 0.4454, 0.2725], ["O", 0.0824, 0.5602, 0.3874], ["La", 0.2152, 0.6933, 0.5511], ["La", 0.5505, 0.1801, 0.6208], ["O", 0.1866, 0.3444, 0.5046], ["La", 0.8769, 0.527, 0.0877], ["O", 0.6087, 0.2144, 0.8082], ["O", 0.8864, 0.9846, 0.6426], ["La", 0.2967, 0.9393, 0.7191], ["O", 0.9992, 0.7166, 0.5288], ["O", 0.3086, 0.4964, 0.7815], ["O", 0.952, 0.4036, 0.4548], ["O", 0.4848, 0.9037, 0.16], ["Nb", 0.5549, 0.9238, 0.8726], ["Nb", 0.2544, 0.2077, 0.5754], ["O", 0.8293, 0.528, 0.6237], ["O", 0.8542, 0.1361, 0.2137], ["O", 0.0724, 0.2879, 0.2613], ["O", 0.9087, 0.87, 0.3524], ["O", 0.3828, 0.5292, 0.0491], ["Nb", 0.0054, 0.7956, 0.809], ["O", 0.4728, 0.0824, 0.3647], ["Nb", 0.5948, 0.1787, 0.9572], ["La", 0.1666, 0.6319, 0.1863], ["O", 0.5268, 0.3861, 0.2075], ["O", 0.7397, 0.2377, 0.0295], ["O", 0.9712, 0.1469, 0.8635], ["O", 0.105, 0.8607, 0.7068], ["O", 0.608, 0.7742, 0.8602], ["O", 0.8883, 0.5232, 0.8943], ["O", 0.3013, 0.7721, 0.1199], ["O", 0.3696, 0.2923, 0.6585], ["O", 0.7321, 0.0118, 0.4697], ["Nb", 0.6936, 0.6505, 0.3271], ["O", 0.6607, 0.2394, 0.3484], ["La", 0.7356, 0.3956, 0.4822], ["La", 0.0868, 0.4887, 0.841], ["La", 0.8292, 0.8191, 0.5396], ["O", 0.3252, 0.745, 0.7052], ["La", 0.732, 0.5975, 0.8039], ["O", 0.0823, 0.5342, 0.6371], ["O", 0.1749, 0.3077, 0.8947], ["O", 0.4006, 0.8717, 0.9043], ["Nb", 0.1033, 0.3952, 0.3775], ["O", 0.9605, 0.1411, 0.4508], ["O", 0.4957, 0.3179, 0.9806], ["Nb", 0.9627, 0.5592, 0.5341], ["O", 0.7995, 0.3925, 0.2221], ["O", 0.7721, 0.907, 0.143], ["O", 0.5288, 0.9791, 0.7286], ["O", 0.1304, 0.1443, 0.0511], ["O", 0.9569, 0.8916, 0.9221], ["O", 0.3529, 0.1968, 0.1813], ["La", 0.0579, 0.0837, 0.2896], ["O", 0.6712, 0.7912, 0.3955], ["O", 0.4216, 0.3048, 0.4037], ["Nb", 0.4755, 0.2223, 0.2792], ["O", 0.1021, 0.6831, 0.8738], ["O", 0.5272, 0.5551, 0.7625], ["O", 0.8667, 0.742, 0.7392], ["O", 0.2525, 0.8915, 0.5128], ["O", 0.5666, 0.383, 0.6058], ["Nb", 0.7418, 0.2458, 0.2026], ["O", 0.6139, 0.5224, 0.3913]]}, "structure_after_r2scan": {"lattice_angstrom": [[11.487, -0.084, 0.31], [-0.084, 12.344, -0.113], [0.31, -0.113, 10.7]], "sites_fractional": [["La", 0.6495, 0.9789, 0.2612], ["O", 0.1887, 0.022, 0.8794], ["O", 0.7593, 0.6797, 0.1544], ["O", 0.5373, 0.6752, 0.2342], ["La", 0.286, 0.0003, 0.0677], ["Nb", 0.9474, 0.8524, 0.1775], ["Nb", 0.4256, 0.7806, 0.2344], ["Nb", 0.3344, 0.9998, 0.4179], ["O", 0.4531, 0.0703, 0.9516], ["O", 0.0647, 0.948, 0.1314], ["O", 0.084, 0.48, 0.0701], ["Nb", 0.1012, 0.1499, 0.8975], ["O", 0.374, 0.527, 0.5571], ["O", 0.4519, 0.8846, 0.3678], ["O", 0.7576, 0.2571, 0.5907], ["Nb", 0.5262, 0.4403, 1.0], ["Nb", 0.4225, 0.4428, 0.6832], ["O", 0.3203, 0.6818, 0.3437], ["La", 0.4316, 0.5043, 0.3364], ["O", 0.2486, 0.975, 0.2799], ["O", 0.999, 0.7067, 0.1863], ["O", 0.6627, 0.0067, 0.9457], ["O", 0.2163, 0.133, 0.4313], ["O", 0.6748, 0.5009, 0.0027], ["O", 0.1387, 0.1581, 0.7004], ["La", 0.2161, 0.331, 0.1016], ["O", 0.5939, 0.1437, 0.153], ["O", 0.362, 0.0874, 0.5874], ["Nb", 0.8273, 0.124, 0.5695], ["La", 0.3626, 0.6673, 0.891], ["La", 0.8523, 0.955, 0.8986], ["O", 0.8397, 0.5891, 0.3597], ["O", 0.239, 0.4449, 0.2835], ["O", 0.0942, 0.5636, 0.4007], ["La", 0.2195, 0.6987, 0.5515], ["La", 0.5467, 0.2007, 0.5646], ["O", 0.1759, 0.3457, 0.5373], ["La", 0.883, 0.5353, 0.1096], ["O", 0.6181, 0.1568, 0.7655], ["O", 0.8554, 0.0111, 0.6824], ["La", 0.3088, 0.9283, 0.7276], ["O", 0.9834, 0.7349, 0.498], ["O", 0.294, 0.4895, 0.8001], ["O", 0.953, 0.4251, 0.481], ["O", 0.5052, 0.8899, 0.1255], ["Nb", 0.5342, 0.9034, 0.9073], ["Nb", 0.2437, 0.2072, 0.5834], ["O", 0.8018, 0.5733, 0.6108], ["O", 0.8421, 0.1361, 0.2132], ["O", 0.0732, 0.2966, 0.2802], ["O", 0.9318, 0.9151, 0.3404], ["O", 0.3944, 0.5173, 0.062], ["Nb", 0.0132, 0.7293, 0.8323], ["O", 0.4785, 0.0919, 0.3661], ["Nb", 0.5887, 0.1609, 0.9315], ["La", 0.1757, 0.6244, 0.1886], ["O", 0.5185, 0.368, 0.1739], ["O", 0.7228, 0.2433, 0.0019], ["O", 0.9471, 0.1235, 0.9008], ["O", 0.1019, 0.813, 0.7226], ["O", 0.5849, 0.7585, 0.8938], ["O", 0.9124, 0.5876, 0.8904], ["O", 0.3125, 0.755, 0.1149], ["O", 0.3652, 0.2934, 0.6684], ["O", 0.7239, 0.0448, 0.475], ["Nb", 0.702, 0.665, 0.3155], ["O", 0.6491, 0.2566, 0.3435], ["La", 0.7441, 0.4113, 0.4541], ["La", 0.0963, 0.4751, 0.8375], ["La", 0.8414, 0.8572, 0.5454], ["O", 0.3375, 0.7398, 0.703], ["La", 0.7224, 0.6218, 0.8213], ["O", 0.0486, 0.5909, 0.6633], ["O", 0.145, 0.2995, 0.8967], ["O", 0.3689, 0.8679, 0.9213], ["Nb", 0.1064, 0.4011, 0.3987], ["O", 0.962, 0.1456, 0.4791], ["O", 0.4965, 0.3004, 0.9342], ["Nb", 0.9492, 0.5901, 0.5248], ["O", 0.8118, 0.3781, 0.2168], ["O", 0.806, 0.9071, 0.1229], ["O", 0.5235, 0.9327, 0.7443], ["O", 0.136, 0.1534, 0.0722], ["O", 0.9747, 0.8177, 0.9685], ["O", 0.3461, 0.1918, 0.1741], ["La", 0.0465, 0.094, 0.2861], ["O", 0.7025, 0.8, 0.3956], ["O", 0.4186, 0.3029, 0.4065], ["Nb", 0.4739, 0.2289, 0.2617], ["O", 0.1443, 0.6565, 0.9018], ["O", 0.517, 0.5136, 0.8246], ["O", 0.8536, 0.7763, 0.7621], ["O", 0.2602, 0.8948, 0.5176], ["O", 0.566, 0.394, 0.6038], ["Nb", 0.7431, 0.243, 0.1802], ["O", 0.6177, 0.5441, 0.3911]]}, "run_times": ["r²SCAN and HSE06 on the channel's crystal in our DFT code (8 atoms): 26 s on 16 vCPUs (Intel Xeon).", "melt and quench of the insulator on the channel with PET-MAD, 10 runs (212 atoms): 579 to 1,297 s each on 16 vCPUs (AMD EPYC, Intel Xeon).", "r²SCAN relaxation of the stack in our DFT code, 10 runs (212 atoms): 162 to 468 s each on 16 vCPUs (AMD EPYC, Intel Xeon).", "melt, quench and vibrations of the glass with PET-MAD, on its energy's gradient, 6 runs (96 atoms): 1,839 to 2,223 s each on 4 vCPUs (Intel Xeon).", "r²SCAN relaxation of the glass in our DFT code, 6 runs (96 atoms): 202 to 1,079 s each on 16 vCPUs (AMD EPYC, Intel Xeon).", "levels of the glass in our DFT code, once with HSE06 and twice with dielectric-dependent PBE0, 6 runs (96 atoms): 278 to 300 s each on 16 vCPUs (AMD EPYC)."]}